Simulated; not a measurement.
{"step": "MoOBr2* → MoBr2* + O*", "face": "Mo(111)", "about": "Part of a network of reactions for the thermal atomic layer deposition of Mo on itself. The slab was cut from the crystal at rev-vdW-DF2's lattice (a = 3.149 Å), and is 9.7 Å thick, with its lowest 50% of atoms held. In rev-vdW-DF2 its surface energy is 8% above that of the lowest face that was tried, (110). In rev-vdW-DF2's tests of this slab with Cl, CO and an adatom, a finer k-mesh than the energies' moved an energy of adsorption by up to 0.03 eV (1.5%), a wider cell (where the site was the same) by 0.010 eV (0.6%), and more held layers by 0.06 eV (3.7%), where the percentages are of those energies' mean size.", "method": "Plane-wave PAW DFT in our DFT code. rev-vdW-DF2 made the structures and vibrations, from starts that learned potentials proposed, and r²SCAN+rVV10, optB88-vdW and RPBE are single points on those structures. optB88-vdW is close kin to rev-vdW-DF2, so their agreement shows little, and RPBE has no dispersion, so it binds large fragments too weakly. A star marks what is adsorbed. Each fragment is alone in its cell on a clean face, where a film that grows is crowded and rough. Energies are electronic, with no zero-point energy unless they say so. The slab is Mo84, with its lowest 42 atoms held, in a cell of 1.20 nm² by 25 Å, with a dipole correction. Its k-mesh is 2×2 shifted for structures and 3×3 shifted for energies, which are extrapolated from a Gaussian smearing of 0.2 eV. Each energy had a search for lower electronic states. rev-vdW-DF2's also tested for a magnet, and the other methods have spin only where it found one. Wavenumbers are with the slab held still, so by the reduced mass the stretch of a bond to one of its atoms is too low, by up to about half where that atom is much the lighter. Reactants and products are each at their lowest found, and apart, from runs that aren't among those timed here. Atoms count as bonded within 1.22 times the sum of their covalent radii plus 0.1 Å, and hollows of different stacking aren't told apart.", "search": "The learned potential PET-MAD began 18 scans and 40 guesses with the bonds half made, and refined the lowest, which it also tried at 24 other places. Another learned potential climbed from 32 copies of the lowest tops. DFT tried 3 of the lowest paths, and a lower one may exist. Moves between sites and conformers are taken to be faster than the step. One calculator jumped between all these structures, which is the likely cause of any warning on its trajectory's energy.", "known_errors": ["Against 15 barriers of small molecules on Ru, Rh, Ir and NiAl, derived from measurements (three are those of functionals that match molecular beams, one of them RPBE), the mean absolute error was 0.41 eV (46% of the mean size) in rev-vdW-DF2, 0.50 (55%) in r²SCAN+rVV10, 0.35 (39%) in optB88-vdW and 0.16 (18%) in RPBE. On average rev-vdW-DF2 put the 7 from the gas 0.56 eV (77%) too low, the 5 splittings on the surface 0.29 eV (31%) too low and the 3 recombinations 0.28 eV (22%) too high. In rev-vdW-DF2, 29 differences between them of over 0.2 eV (0.87 on average) were 58% off, and 86% had the right sign. So rev-vdW-DF2 missed our pass mark (0.2 eV and 25%, with differences under 50% off and 85% right in sign). RPBE met it. Trends between faces are barely tested. No measured case had a halogen, a precursor or a large ligand, or was on Mo or a silicide.", "In all 26 whole reactions that were checked against tabulated enthalpies (of metal halides, carbonyls and RuO₄), all four methods put the way from the gaseous precursor to the film too far uphill, by a mean 1.6 to 1.9 eV a molecule (47% to 57% of the mean size). Their spread doesn't show this error, and how it's shared among the steps is unknown.", "A random 162 steps were searched again on PET-MAD alone, about three times as hard and from another seed. In rev-vdW-DF2 its top was over 0.1 eV lower (about 14% of a typical barrier) in 24, and that much higher in 11. Only 10 of the lower ones were converged saddles that lead to the products, and those were at most 0.5 eV lower.", "As a test of the program alone, VASP made r²SCAN+rVV10 single points on the same structures for 1099 steps of smaller fragments without spin. Its barriers differed from our DFT code's by a mean 0.004 eV (0.6% of their mean size), and by at most 0.03."], "outcome": "The top is a saddle that was converged on DFT's forces, with a negative curvature along its mode. DFT relaxations from its two sides gave the structures before and after it. Those could stop at 0.05 eV/Å, so either may be a shelf and no true minimum.", "top_above_the_reactants_eV": {"rev-vdW-DF2": 0.5, "r²SCAN+rVV10": 0.56, "optB88-vdW": 0.51, "RPBE": 0.55, "range": "0.06 eV, 11% of their mean size (0.06 eV without RPBE)"}, "reaction_energy_eV": {"rev-vdW-DF2": -0.05, "r²SCAN+rVV10": -0.01, "optB88-vdW": -0.03, "RPBE": 0.03, "range": "0.08 eV, of values near zero (0.04 eV without RPBE)", "signs": "too near zero to tell"}, "rates": {"about": "By transition-state theory, at kT/h over the highest in free energy of the top and the two sides, with no tunnelling, diffusion or count of equivalent paths. Where two fragments meet, a constant is per site, and is to be multiplied by both coverages. The adsorbate's atoms vibrate harmonically on a rigid slab, with imaginary modes and those under 50 cm⁻¹ raised to that, which understates the entropy of what is loosely bound.", "°C": [200, 300, 400], "forward": {"rev-vdW-DF2_zero_point_change_to_the_top_eV": -0.03, "rev-vdW-DF2_prefactor_over_the_top_at_300_°C_per_s": "8.7e+12", "log10_rate_constant_per_s": {"rev-vdW-DF2": [7.9, 8.8, 9.5], "r²SCAN+rVV10": [7.2, 8.3, 9.0], "optB88-vdW": [7.8, 8.7, 9.4], "RPBE": [7.4, 8.4, 9.1], "range": [0.7, 0.5, 0.5], "range_without_RPBE": [0.7, 0.5, 0.5]}}, "backward": {"rev-vdW-DF2_zero_point_change_to_the_top_eV": -0.02, "rev-vdW-DF2_prefactor_over_the_top_at_300_°C_per_s": "6.3e+12", "log10_rate_constant_per_s": {"rev-vdW-DF2": [7.2, 8.2, 8.9], "r²SCAN+rVV10": [6.8, 7.9, 8.7], "optB88-vdW": [7.2, 8.2, 8.9], "RPBE": [7.5, 8.4, 9.1], "range": [0.7, 0.5, 0.4], "range_without_RPBE": [0.4, 0.3, 0.2]}}}, "in_rev-vdW-DF2": {"apart": {"MoOBr2*": "Mo to 7 Mo; Br to 1 Mo (×2); O to 2 Mo", "MoBr2*": "Mo to 7 Mo; Br to 1 Mo (×2)", "O*": "O to 4 Mo"}, "along_the_path": {"before": {"eV_against_the_top_on_the_structures_mesh": -0.35, "parting_Mo1–O4_Å": 2.09, "bonded": "Mo to 7 Mo; Br to 2 Mo; Br to 1 Mo; O to 2 Mo"}, "top": {"eV_against_the_top_on_the_structures_mesh": 0.0, "parting_Mo1–O4_Å": 2.88, "bonded": "Mo to 7 Mo; Br to 2 Mo; Br to 1 Mo; O to 2 Mo"}, "after": {"eV_against_the_top_on_the_structures_mesh": -0.43, "parting_Mo1–O4_Å": 3.67, "bonded": "Mo to 7 Mo; Br to 2 Mo; Br to 1 Mo; O to 4 Mo"}}, "at_the_top": {"bonds_to_the_slab_Å": {"Mo1–Mo(s)": [2.44, 2.63, 2.74, 2.8, 2.99, 3.01, 3.04], "Br2–Mo(s)": [2.72, 2.72], "Br3–Mo(s)": [2.58], "O4–Mo(s)": [2.0, 2.02]}, "own_bonds_Å": {"Mo1–Br2": 2.76, "Mo1–Br3": 2.65}, "bader_charge_e": -1.75, "bader_charges_e": {"Mo1": 0.33, "Br2": -0.53, "Br3": -0.51, "O4": -1.04}, "work_function_eV": {"clean": 4.27, "with_it": 4.54}, "d_band_centre_of_the_bonded_atoms_when_clean_eV": -0.17, "largest_move_of_a_slab_atom_Å": 0.21, "wavenumbers_cm-1": "109i 42 64 74 86 118 134 151 187 225 287 525", "structure_Å": "Mo1 0.00 0.00 0.88; Br2 2.08 1.43 1.99; Br3 -1.28 -1.51 2.64; O4 -2.47 1.45 1.09; Mo(s) -0.06 0.02 -1.56; Mo(s) -2.58 0.45 -0.66; Mo(s) 0.80 -2.41 -0.69; Mo(s) 1.64 2.03 -0.63; Mo(s) -1.06 2.47 0.11; Mo(s) 2.46 -0.51 0.12; Mo(s) -1.73 -1.99 0.16"}}, "run_times": ["a search for a fragment's poses with the learned potential PET-MAD (88 atoms): 603 s on 16 vCPUs (Intel Xeon).", "a search for a step's saddles with the learned potential PET-MAD (88 atoms): 1,920 s on 16 vCPUs (Intel Xeon).", "rev-vdW-DF2 search for a saddle and its ends in our DFT code, with the learned potential PET-MAD choosing the steps, 2 runs (88 atoms): 648 to 1,407 s each on 16 vCPUs (Intel Xeon).", "rev-vdW-DF2 relaxation of a slab in our DFT code (84 atoms): 71 s on 16 vCPUs (Intel Xeon).", "rev-vdW-DF2 single point on a slab in our DFT code, with a search for lower electronic states, 3 runs (84 to 88 atoms): 55 to 929 s each on 16 vCPUs (AMD EPYC, Intel Xeon).", "r²SCAN+rVV10 single point on a slab in our DFT code, with a search for lower electronic states, 2 runs (84 to 88 atoms): 183 to 667 s each on 16 vCPUs (AMD EPYC, Intel Xeon).", "optB88-vdW single point on a slab in our DFT code, with a search for lower electronic states, 2 runs (84 to 88 atoms): 81 to 103 s each on 16 vCPUs (AMD EPYC, Intel Xeon).", "RPBE single point on a slab in our DFT code, with a search for lower electronic states, 2 runs (84 to 88 atoms): 51 to 168 s each on 16 vCPUs (AMD EPYC, Intel Xeon).", "searches for saddles and their ends with a learned potential, and not DFT (88 atoms): 19 s on one shared H100.", "rev-vdW-DF2 force constants of an adsorbate by finite differences in our DFT code (88 atoms): 467 s on 16 vCPUs (AMD EPYC)."]}